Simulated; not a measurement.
{"formula": "TlAsS2", "space_group": "P2_1/c", "property": "the band gap as a Kohn–Sham gap plus an explicit derivative discontinuity", "method": {"name": "the GLLB-SC potential, starting from the crystal as relaxed in r²SCAN+rVV10", "program": "GPAW 26.7.0", "run_in": "GLLB-SC", "in_general": "Kuisma and colleagues' potential (2010) models exact exchange, and jumps when an electron is added. It runs self-consistently on the ground state's structure, in any antiferromagnetic order, without spin–orbit coupling. Against measured gaps (Tran and Blaha's list, 2017), at measured cells, ours err by 0.35 eV without bias for 29 common s–p semiconductors. They average 0.8 eV too high for 19 wide-gap insulators, and 0.9 too low for four copper(I) compounds. GPAW gives the levels and the discontinuity, and our own scripts find the band edges. Any check in JDFTx uses pseudopotentials from an atomic solver of our own, since it can't read GPAW's files."}, "structure": {"cell": {"a": 6.097, "b": 11.36, "c": 12.3, "beta": 104.65}, "sites": [["Tl", "4e", 0.165, 0.1864, 0.0539], ["Tl", "4e", 0.2677, 0.5572, 0.8992], ["As", "4e", 0.2244, 0.6648, 0.1941], ["As", "4e", 0.4635, 0.0886, 0.8632], ["S", "4e", 0.1874, 0.5577, 0.6497], ["S", "4e", 0.2679, 0.0388, 0.681], ["S", "4e", 0.2788, 0.6851, 0.3754], ["S", "4e", 0.421, 0.2109, 0.3319]], "relaxed_in": "r²SCAN+rVV10", "starting_structure": "a measured one from the Crystallography Open Database"}, "values": {"band_gap_in_GLLB-SC_in_eV": 2.68, "excess_of_the_least_direct_gap_over_the_band_gap_in_GLLB-SC_in_eV": 0.15}, "notes_on_the_results": {"notes": ["Band gap in GLLB-SC, by GPAW, on the structure that r²SCAN+rVV10 gave: 2.68 eV, indirect, from a point near k = (0.42, 0, −0.47) to Γ. The least direct gap is 2.83 eV, at a point near k = (0.41, 0.11, −0.7). Here k is in the reciprocal axes of the conventional cell.", "The Kohn–Sham levels lie 1.85 eV apart, and the derivative discontinuity raises the empty ones by 0.82 eV.", "Band gap in r²SCAN+rVV10 itself, by our DFT code in the ground state: 1.74 eV, indirect, from a point near k = (0.42, 0.04, −0.42) to Γ."]}, "run_times": {"this_calculation": ["GPAW, GLLB-SC ground state and band-edge search (32 atoms, 12 k-points): 2.2 h on 16 vCPUs (AMD EPYC)."]}}